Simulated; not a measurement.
{"formula": "SrMnO3", "space_group": "C222_1", "property": "electronic permittivity and Born charges", "method": {"name": "HSE06 perturbation theory, with the ions held, on the structure from r²SCAN+U (U = 1.7 eV on Mn), in its magnetic order", "program": "dft", "known_error": "In our tests of HSE06 on 15 magnetic insulators, beside four in which it gave no value or didn't finish, the electronic permittivity was typically 6% from the measured one, and no crystal's mean error was much over 10%, except in two compounds of Eu, whose values were 20 and 51% too high."}, "notes": ["The indices and the reflectance, at normal incidence, hold well below the gap and above the vibrations, and the polarisability is by Clausius and Mossotti's relation. A single permittivity is a mean over directions, and the single index and the reflectance follow from the mean electronic permittivity. The principal indices are listed lowest first, and the birefringence is their spread.", "Tensors have x along a and y in the plane of a and b, and a Born tensor is that of the atom at its site's listed position, with a row for each direction of the field. An element's sites are numbered in the structure's order.", "The structure's stability wasn't tested in HSE06.", "The remaining notes are on the crystal's structure and ground state.", "In our tests on oxides, the gap in r²SCAN with a U missed measured ones by 0.5 eV on average, and was about as often too wide as too narrow.", "r²SCAN+U can choose the wrong magnetic order, or give one to a crystal that really has none."], "caution": "Some of these results are doubtful; see the notes after them.", "structure": {"cell": {"a": 5.452, "b": 9.434, "c": 9.085}, "sites": [["Sr", "4a", 0.0167, 0, 0], ["Sr", "4b", 0, 0.3359, 0.25], ["Mn", "8c", 0.0156, 0.3329, 0.887], ["O", "4a", 0.5344, 0, 0], ["O", "4b", 0, 0.8193, 0.25], ["O", "8c", 0.2153, 0.2498, 0.4867], ["O", "8c", 0.227, 0.4086, 0.7382]], "relaxed_in": "r²SCAN+U (U = 1.7 eV on Mn)", "starting_structure": "a calculated one from the Materials Project"}, "values": {"electronic_permittivity": 5.32, "refractive_index": 2.31, "principal_refractive_indices": [2.2, 2.201, 2.504], "birefringence": 0.304, "reflectance_below_the_gap": 0.156, "electronic_polarisability_Å3_per_formula_unit": 8.23, "electronic_permittivity_tensor": [[4.84, 0, 0], [0, 4.84, 0], [0, 0, 6.27]], "born_charges_e": [{"site": "Sr1", "mean": 2.91, "tensor": [[3.05, 0, 0], [0, 3.05, 0], [0, 0, 2.64]]}, {"site": "Sr2", "mean": 2.5, "tensor": [[2.47, 0, 0.11], [0, 2.5, 0], [0.11, 0, 2.53]]}, {"site": "Mn", "mean": 4.69, "tensor": [[3.94, -0.03, -0.08], [-0.03, 3.95, 0], [0.3, 0.01, 6.18]]}, {"site": "O1", "mean": -2.79, "tensor": [[-1.32, 0, 0], [0, -4.01, -1.77], [0, -2.26, -3.05]]}, {"site": "O2", "mean": -2.14, "tensor": [[-1.26, 0, 0.06], [0, -2.39, 0], [0.14, 0, -2.79]]}, {"site": "O3", "mean": -2.79, "tensor": [[-3.32, 1.15, 1.52], [1.17, -1.97, -0.88], [1.94, -1.1, -3.06]]}, {"site": "O4", "mean": -2.14, "tensor": [[-2.09, -0.49, 0.09], [-0.49, -1.55, 0.09], [-0.01, 0.07, -2.79]]}]}, "measured": ["Measured on SrMnO3 (cubic perovskite, Pm-3m): electronic permittivity 7.6 (ceramic, 300 K, infrared reflectivity above the phonon frequencies)."], "ground_state": {"method": "r²SCAN+U", "program": "dft", "energy_above_hull_meV_per_atom": 0, "magnetic_order": "antiferromagnetic"}, "notes_on_the_results": {"notes": ["The field's k-mesh was a little too coarse. So HSE06's response is corrected by half of the change that PBEsol+U shows from that mesh to a converged one, since HSE06's electronic permittivity changed by about that share in our tests. Uncorrected, the mean electronic permittivity is 5.23."]}, "run_times": {"this_property": ["HSE06 single point (20 atoms, 16 k-points, spin-polarised): 43 s on 16 vCPUs (AMD EPYC).", "HSE06 DFPT permittivity and Born charges with their ground state (20 atoms, 16 k-points, spin-polarised): 28 min on 16 vCPUs (AMD EPYC).", "PBEsol+U single point (20 atoms, 48 k-points, spin-polarised): 35 s on 4 vCPUs (AMD EPYC).", "PBEsol+U single point (20 atoms, 180 k-points, spin-polarised): 33 s on 16 vCPUs (AMD EPYC).", "PBEsol+U single point with band energies, 2 runs (20 atoms, 180 k-points, spin-polarised): 26 s (bands at 5 k-points) and 47 s (bands at 86 k-points) on 16 vCPUs (AMD EPYC).", "PBEsol+U DFPT permittivity and Born charges with their ground state, 2 runs (20 atoms, spin-polarised): 83 s (16 k-points) and 3.9 min (75 k-points, 144-point k-mesh for the field's response in a reduced basis) on 16 vCPUs (AMD EPYC).", "Together these used 9.6 vCPU-hours."]}}